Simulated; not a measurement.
{"formula": "La(H2PO2)3·H2O", "space_group": "P-1", "property": "refractive index and optical absorption", "method": {"name": "r²SCAN+rVV10 by independent particles, moved to HSE06's gap, without excitons, local fields, phonons or spin–orbit coupling", "program": "dft", "known_error": "In our tests on 54 crystals with direct gaps over 1.2 eV, it missed the refractive index measured below the gap by 3% on average, while Abbe numbers were about a quarter too high, and absorption near the edge was often only half the measured."}, "notes": ["Local fields would lower the index and the absorption most for light polarised perpendicular to its layers. In our tests on four layered semiconductors, that index less the one within the layers was 0.2 to 0.6 too high, so a large birefringence may be half the real one, and a small one many times too small or of the wrong sign. r²SCAN+rVV10 misplaces the f levels of La, so the transitions from or to them are unreliable.", "The onsets share the error of HSE06's gap. In our tests on 19 crystals other than halides to which it gave over 6 eV, HSE06 missed the measured gap, mostly an edge of absorption, by 0.65 eV on average, and was usually too narrow.", "The remaining notes are on the crystal's structure and ground state.", "The gap in r²SCAN+rVV10 is typically 20 to 30% too narrow, by our tests."], "structure": {"cell": {"a": 7.145, "b": 7.957, "c": 8.731, "alpha": 109.88, "beta": 98.14, "gamma": 105.62}, "sites": [["La", "2i", 0.1554, 0.3156, 0.3743], ["H", "2i", 0.0575, 0.354, 0.8759], ["H", "2i", 0.1758, 0.9964, 0.5497], ["H", "2i", 0.1905, 0.792, 0.4672], ["H", "2i", 0.2276, 0.1691, 0.9146], ["H", "2i", 0.3537, 0.6525, 0.9204], ["H", "2i", 0.3702, 0.8848, 0.8314], ["H", "2i", 0.4486, 0.5672, 0.1255], ["H", "2i", 0.4529, 0.8622, 0.2522], ["P", "2i", 0.0345, 0.187, 0.9064], ["P", "2i", 0.3509, 0.6914, 0.7744], ["P", "2i", 0.4668, 0.7039, 0.2859], ["O", "2i", -0.0075, 0.221, 0.0774], ["O", "2i", 0.1353, 0.8692, 0.5502], ["O", "2i", 0.1167, 0.9783, 0.2432], ["O", "2i", 0.1485, 0.5703, 0.6482], ["O", "2i", 0.2865, 0.6322, 0.3477], ["O", "2i", 0.3252, 0.2419, 0.6037], ["O", "2i", 0.4712, 0.3391, 0.291]], "relaxed_in": "r²SCAN+rVV10", "starting_structure": "a calculated one from the Materials Project"}, "values": {"refractive_index_at_long_wavelengths": 1.63, "electronic_permittivity": 2.67, "refractive_index_at_589_nm": 1.65, "refractive_index_at_589_nm_by_polarisation": {"at 18° from b": 1.63, "at 57° from a": 1.66, "at 38° from a": 1.66}, "birefringence_at_long_wavelengths": 0.031, "birefringence_at_589_nm": 0.032, "abbe_number": 57, "onset_of_direct_absorption_at_1_per_μm_eV": 6.95, "onset_above_band_gap_eV": 0.07, "onset_of_direct_absorption_at_10_per_μm_eV": 7.37, "direct_absorption_at_589_nm_per_μm": 0, "efficiency_of_an_ideal_solar_cell_0.5_μm_thick_by_direct_absorption_percent": 0.0}, "ground_state": {"method": "r²SCAN+rVV10", "program": "dft", "energy_above_hull_meV_per_atom": 54, "magnetic_order": "none"}, "notes_on_the_results": {"notes": ["Every transition is moved up by 1.15 eV, which makes the least direct gap 6.91 eV, as in HSE06. The band gap in HSE06 is 6.89 eV, and without phonons nothing is absorbed between the two.", "The transition across r²SCAN+rVV10's least direct gap, at Γ, is weak: its Kane energy 2|p|²/m is 0.14 eV, as a mean over polarisations. The first transition at that point whose mean Kane energy is 1 eV or more lies 0.89 eV higher.", "Some polarisation reaches 1 per μm at 6.91 eV, and at 7.05 eV all of them do, a spread of 0.13 eV. The first polarisation lies at 29° from a and the last at 26° from b, 71° apart.", "Up to 14 eV, the mean ε₂, smoothed, has a peak of 3.5 at 11.7 eV."]}, "run_times": {"this_property": ["HSE06 single point with band energies (38 atoms, 12 k-points, bands at 7 k-points): 42 s on 16 vCPUs (AMD EPYC).", "r²SCAN+rVV10 single point with independent-particle optics, 2 runs (38 atoms, 45 k-points): 33 s (1 k-point for the optics, 95 empty bands) and 5.7 min (131 empty bands) on 16 vCPUs (AMD EPYC).", "Together these used 1.9 vCPU-hours."]}}